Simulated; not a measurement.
{"formula": "Ca2ScPuN4", "space_group": "P2/m", "property": "relaxed structure and formation energy", "method": {"name": "r²SCAN", "program": "dft", "known_error": "On compounds of Pa to Cm in our tests, with or without rVV10, it missed over 50 measured formation enthalpies by 0.07 to 0.08 eV per atom and 147 volumes by 2.2% on average."}, "notes": ["A learned potential took the relaxation's first steps, and DFT finished it. No distortion of lower symmetry was looked for, except any that an order of spins or orbitals brings, so the crystal may be unstable against one.", "The values with spin–orbit coupling rest on a further run, with no atom moved and the spins started along c. All the others leave it out. With Pa to Cm we haven't tested the coupling's effect on the formation energy against measurement, and it can differ much between functionals and between programs.", "The hull is built from a list of measured and predicted phases of these elements, in the same method. Most of those were relaxed by a learned potential and then loosely by DFT, which in a few left the potential's cell as it was.", "In our tests the cohesive energies of 22 transition metals missed by 0.4 eV per atom on average, and a compound carries its elements' errors in proportion.", "In our tests the cohesive energies of Th to Cm missed by up to 1 eV per atom.", "The density takes Pu's mass number as 244.", "A label such as Ca1 counts that element's sites, in the structure's order.", "Through its 6 N, Ca1 shares edges with 6 Ca, 4 Sc and 2 Pu, and corners with 6 Pu. Through its 6 N, Ca2 shares edges with 6 Ca, 2 Sc and 4 Pu, and corners with 6 Sc. Through its 6 N, Sc shares edges with 6 Ca, 2 Sc and 4 Pu, and corners with 6 Ca. Through its 6 N, Pu shares edges with 6 Ca, 4 Sc and 2 Pu, and corners with 6 Ca.", "Our list of phases has no other structure of this formula, so none was compared.", "A partly filled 5f shell has several states in r²SCAN, and a calculation can end in one that is up to 0.1 eV per atom above the lowest, with another gap and another ranking of the magnetic orders.", "The moments on plutonium are the spins alone, without the orbital moment, which opposes the spin and is usually as large or larger. The real moments on plutonium, and their order, may be quite different, or they may vanish.", "Plutonium has no stable isotope, so this crystal is radioactive.", "r²SCAN can choose the wrong magnetic order, or give one to a crystal that really has none."], "caution": "Some of these results are doubtful; see the notes after them.", "structure": {"cell": {"a": 5.725, "b": 3.439, "c": 5.874, "beta": 107.08}, "sites": [["Ca", "1a", 0, 0, 0], ["Ca", "1e", 0.5, 0.5, 0], ["Sc", "1f", 0, 0.5, 0.5], ["Pu", "1g", 0.5, 0, 0.5], ["N", "2m", 0.2545, 0, 0.7088], ["N", "2n", 0.2512, 0.5, 0.2772]], "relaxed_in": "r²SCAN", "before_relaxation": {"source": "a calculated one from the Alexandria database", "space_group": "P2/m", "cell": {"a": 5.766, "b": 3.432, "c": 5.911, "beta": 107.87}, "sites": [["Ca", "1a", 0, 0, 0], ["Ca", "1e", 0.5, 0.5, 0], ["Sc", "1f", 0, 0.5, 0.5], ["Pu", "1g", 0.5, 0, 0.5], ["N", "2m", 0.2523, 0, 0.7098], ["N", "2n", 0.2583, 0.5, 0.2828]]}}, "values": {"formation_energy_eV_per_atom": -1.529, "energy_above_hull_meV_per_atom": 12, "cohesive_energy_eV_per_atom": 5.35, "band_gap_eV": 0.69, "gap_is_direct": false, "least_direct_gap_eV": 0.85, "density_g_per_cm3": 6.39, "volume_Å3_per_atom": 13.82, "magnetic_order": "antiferromagnetic", "kind_of_order_is_decided_in_this_method": false, "net_moment_μB_per_formula_unit": 0.0, "formation_energy_with_spin_orbit_eV_per_atom": -1.569, "band_gap_with_spin_orbit_eV": 0.67, "dimensions_of_bonding": 3, "is_polar": false, "nearest_neighbours_Å": {"Pu–N": 2.12, "Sc–N": 2.21, "Ca–N": 2.46}, "neighbours": {"Ca1": "6 N (4 at 2.51 and 2 at 2.55 Å) [CaN₆ octahedron, angles 84 to 96°]", "Ca2": "6 N (2 at 2.46 and 4 at 2.54 Å) [CaN₆ octahedron, angles 82 to 98°]", "Sc": "6 N (2 at 2.21 and 4 at 2.35 Å), 4 Pu at 3.34 Å, 6 Ca (4 at 3.40 and 2 at 3.45 Å) and 2 Sc at 3.44 Å [ScN₆ octahedron, angles 84 to 96°]", "Pu": "6 N (2 at 2.12 and 4 at 2.37 Å), 4 Sc at 3.34 Å, 6 Ca (4 at 3.40 and 2 at 3.45 Å) and 2 Pu at 3.44 Å [PuN₆ octahedron, uneven bonds, angles 86 to 94°]", "N1": "1 Pu at 2.12 Å, 2 Sc at 2.35 Å and 3 Ca (2 at 2.54 and 1 at 2.55 Å)", "N2": "1 Sc at 2.21 Å, 2 Pu at 2.37 Å and 3 Ca (1 at 2.46 and 2 at 2.51 Å)"}, "shortest_distances_of_other_pairs_Å": {"Ca–Ca": 3.34}, "lowest_mixture_of_other_formulas": [{"formula": "Ca3PuN4", "space_group": "I4/mmm", "share_of_atoms": 0.5, "formation_energy_eV_per_atom": -1.268, "structure_is_by_analogy": true}, {"formula": "ScN", "space_group": "Fm-3m", "share_of_atoms": 0.25, "formation_energy_eV_per_atom": -2.18, "structure_is_from": "the Materials Project"}, {"formula": "CaPuN2", "space_group": "R-3m", "share_of_atoms": 0.25, "formation_energy_eV_per_atom": -1.448, "structure_is_from": "Alexandria"}], "energy_above_that_mixture_meV_per_atom": 12}, "notes_on_the_results": {"notes": ["The lowest orders lie so close that the rougher and the final runs rank them differently, so the kind of order isn't decided.", "The formation energy is relative to fcc Ca, hcp Sc (ferromagnetic in r²SCAN, unlike the real metal; the moments lower that metal by about 40 meV per Sc atom), distorted δ-Pu (not its usual form, antiferromagnetic in r²SCAN, unlike the real metal) and N₂ molecules.", "Its gap is called direct or indirect in the zone of the magnetic cell, which is twice as large as the crystal's primitive cell and folds its bands. r²SCAN puts the filled 5f levels of plutonium too high and the empty ones too low, so the real gap may be much wider than r²SCAN's."]}, "run_times": {"relaxation_and_ground_state": ["The learned potential PET-OMat, first guess at the structure, which DFT may not use (8 atoms): 8 s on 4 vCPUs (AMD EPYC).", "r²SCAN single point, 7 runs (8 atoms): from 12 s (294 k-points, light settings) to 86 s (288 k-points, spin-polarised, light settings) on 4 vCPUs, summing to 7.2 min.", "r²SCAN single point, 29 runs (spin-polarised): from 17 s (16 atoms, 144 k-points, light settings) to 4.6 min (32 atoms, 72 k-points, light settings) on 16 vCPUs, summing to 50 min.", "r²SCAN relaxation, 2 runs (spin-polarised, 6 steps): 59 s (16 atoms, 96 k-points) and 63 s (8 atoms, 336 k-points) on 16 vCPUs.", "r²SCAN single point with band energies, 3 runs (16 atoms, spin-polarised): from 17 s (60 k-points, bands at 10 k-points) to 93 s (432 k-points, bands at 11 k-points) on 16 vCPUs (Intel Xeon), summing to 3.0 min.", "r²SCAN+SOC single point with band energies (16 atoms, 60 k-points, bands at 10 k-points): 1.9 min on 16 vCPUs (Intel Xeon).", "Together these used 16 vCPU-hours."]}}